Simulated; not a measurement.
{"formula": "Cu2CoSnSe4", "space_group": "I-42m", "property": "Mössbauer parameters", "of": {"nucleus": "119Sn"}, "method": {"name": "r²SCAN", "program": "dft", "known_error": "In our tests its isomer shifts missed 27 measured ones by 0.12 mm/s on average, and its splittings were typically a quarter off, and too large for tin(II)."}, "notes": ["The parameters are for atoms at rest. The splitting has the sign of eQVzz, for the excited nucleus's tabulated quadrupole moment Q of −132 mb (Stone, IAEA, INDC(NDS)-0833, 2021).", "The hyperfine field rests on the calculated magnetic order, leaves out its orbital and dipolar parts, and isn't given as a value. At Sb in Pd₂MnSb it was 15% too large (Phys. Rev. C 13, OSTI 7362589).", "The isomer shift is against CaSnO₃ or SnO₂, from the density at the nucleus by a straight line that is fitted to measured shifts. How well it ranks similar crystals hasn't been tested.", "Spin–orbit coupling is left out, which can move the gradients at and beside Sn. In our tests it moved some heavy elements' by next to nothing, and Bi's in Bi₂Se₃ by over half.", "The gradients are those of the magnetic state, whose order, uneven filling of the orbitals or slight distortion can give a site a gradient or an asymmetry that the structure's symmetry forbids.", "The remaining notes are on the crystal's structure and ground state.", "r²SCAN can choose the wrong magnetic order, or give one to a crystal that really has none."], "caution": "The crystal's structure or ground state is in some doubt; see the notes after the results.", "values": {"sites": {"Sn": {"isomer_shift_mm_per_s": 1.99, "quadrupole_splitting_mm_per_s": -0.12, "Vzz_1e21_V_per_m2": 1.49, "asymmetry": 0.06, "Vzz_axis": "along c", "contact_hyperfine_field_T": null}}}, "structure": {"cell": {"a": 5.666, "c": 11.282}, "sites": [["Cu", "4d", 0, 0.5, 0.25], ["Co", "2a", 0, 0, 0], ["Sn", "2b", 0, 0, 0.5], ["Se", "8i", 0.2359, 0.2359, 0.1328]], "relaxed_in": "r²SCAN", "starting_structure": "a measured one from the Crystallography Open Database"}, "ground_state": {"method": "r²SCAN", "program": "dft", "energy_above_hull_meV_per_atom": 0, "magnetic_order": "antiferromagnetic"}, "notes_on_the_results": {"notes": ["At Sn the calculation gives a contact hyperfine field of zero.", "By Löwdin's projections, Sn's valence shell holds 1.37 s and 2.01 p electrons, of which the p orbital along the axis of Vzz holds 0.66 electrons, and the two across it 0.68 each on average. These counts move charge from anions to cations, so they compare only between sites with like neighbours, and to about 0.03 electron. So small an imbalance says little about the gradient. In a few test crystals an s electron was worth about +3.6 mm/s of shift, and a p electron −0.4.", "The remaining notes are on the crystal's structure and ground state.", "Without a U, the gap in r²SCAN of a compound with moments on an open d shell can be several times too narrow."]}, "run_times": {"this_property": ["r²SCAN single point with electric field gradients (16 atoms, 128 k-points, spin-polarised): 1.9 min on 16 vCPUs (AMD EPYC).", "r²SCAN single point (16 atoms, 128 k-points, spin-polarised): 2.1 min on 16 vCPUs (AMD EPYC).", "Together these used 65 vCPU-minutes."]}}